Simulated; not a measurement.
{"formula": "Na4AgCu3F12", "space_group": "Im-3", "property": "plasma frequency and Fermi velocity", "method": {"name": "r²SCAN+U (U = 3 eV on Cu)", "program": "The DFT code and BoltzTraP2 26.3.1", "known_error": "In our tests on 28 metals, its plasma frequencies missed the measured ones by 13% in the median and were mostly too high, most of all in the magnets Fe and FeSn, at 1.7 and 2.6 times the measured."}, "notes": ["BoltzTraP2 interpolated the bands from 117 irreducible k-points. The sums over the Fermi surface are at 300 K, without spin–orbit coupling. The plasma frequency is Drude's, unscreened. All electrons are taken to have one mean free path λ, which isn't calculated. Correlations that make electrons heavier are left out.", "These figures depend on the U, and this method can leave a real Mott insulator metallic.", "These are the figures of the magnetic order that is given, and can change much with that order.", "The remaining notes are on the crystal's structure and ground state.", "r²SCAN+U can choose the wrong magnetic order, or give one to a crystal that really has none."], "caution": "The crystal's structure or ground state is in some doubt; see the notes after the results.", "structure": {"cell": {"a": 7.958}, "sites": [["Na", "8c", 0.25, 0.25, 0.25], ["Ag", "2a", 0, 0, 0], ["Cu", "6b", 0, 0.5, 0.5], ["F", "24g", 0, 0.1586, 0.3306]], "relaxed_in": "r²SCAN+U (U = 3 eV on Cu)", "starting_structure": "a calculated one from the Alexandria database"}, "values": {"plasma_frequency_eV": 0.44, "rms_fermi_velocity_1e5_m_per_s": 0.3, "resistivity_times_mean_free_path_1e-16_ohm_m2": 81.9, "spin_polarisation_of_current_percent": 100}, "ground_state": {"method": "r²SCAN+U", "program": "dft", "energy_above_hull_meV_per_atom": 100, "magnetic_order": "ferromagnetic", "kind_of_order_is_decided_in_this_method": false}, "notes_on_the_results": {"notes": ["The mean plasma frequency is 0.44 eV for the majority spin and 0.00 eV for the minority spin, which add in squares. In these sums the two spins have 1.05 and 0.00 states per eV and atom. With one relaxation time, the current's spin polarisation is 100%, in favour of the majority spin.", "The remaining notes are on the crystal's structure and ground state.", "The magnetic order is undecided, since the lowest states are too close to rank with confidence.", "The ground state's Fermi level lies less than 0.1 eV above a gap of about 0.6 eV, with 2 electrons between them for every 20 atoms, and less than 0.1 eV below a gap of about 2.7 eV, with 1 hole between them for every 20 atoms. A functional without exact exchange, or a high symmetry, can spread out a carrier that the real crystal traps.", "The crystal comes out as a metal with its U, which suits insulators: a U favours moments, and an order of charges or orbitals that would open a gap can be missed."]}, "run_times": {"this_property": ["r²SCAN+U single point with band energies, 5 runs (20 atoms, 8×8×8 k-mesh, spin-polarised): from 12 s (bands at 23 k-points) to 2.1 min (bands at 320 k-points) on 16 vCPUs, summing to 4.4 min.", "BoltzTraP2, band interpolation and Boltzmann transport, 3 runs (20 atoms, 3 bands): from 4 s (23 irreducible k-points) to 5 s (117 irreducible k-points) on 4 vCPUs (Intel Xeon), summing to 13 s.", "Together these used 71 vCPU-minutes."]}}